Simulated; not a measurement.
{"formula": "Ti2Cr4Si5", "space_group": "Ibam", "property": "magnetic ground state among collinear orders", "method": {"name": "r²SCAN", "program": "dft", "known_error": "On metals of V to Ni other than oxides and halides in our tests, it told rightly whether a magnet has a net moment or is an antiferromagnet in 82 of 96, made strong magnets' net moments 14% too large on average, and gave moments to 13 of 22 that have no magnetic order. Its competing phases and elements may have used any of our builds. Put on one zero, their energies agreed within 0.13 meV per atom in nine of ten, but about one magnetic run in fifty ended in another state."}, "notes": ["The moments are spins alone, and a site's is that within a sphere whose radius is about 0.4 of its atom's shortest bond.", "A label such as Cr1 counts that element's sites, in the structure's order.", "Plain r²SCAN's moments in the antiferromagnetic metals that we tested were about right where the measured ones are large, but 1 to 2 μB too high where those are about 2 μB or less. Plain r²SCAN also gives moments, small or large, to many metals that have no magnetic order."], "caution": "Some of these results are doubtful; see the notes after them.", "structure": {"cell": {"a": 7.432, "b": 15.727, "c": 4.781}, "sites": [["Ti", "8j", 0.1163, 0.1425, 0], ["Cr", "8g", 0, 0.3086, 0.25], ["Cr", "8j", 0.2466, 0.437, 0], ["Si", "4a", 0, 0, 0.25], ["Si", "8j", 0.0815, 0.5642, 0], ["Si", "8j", 0.2061, 0.787, 0]], "relaxed_in": "r²SCAN", "starting_structure": "a calculated one from the Materials Project"}, "values": {"magnetic_order": "antiferromagnetic", "kind_of_order_is_decided_in_this_method": true, "net_moment_μB_per_formula_unit": 0.0, "site_moments_μB": {"Ti": [0.2, -0.2], "Cr1": [1.03, -1.03], "Cr2": [1.24, -1.24]}, "list_of_orders": [{"order": "the ground state's order (spins opposed in all of the Cr1–Cr1 pairs at 2.39 Å, half of the Cr1–Cr2 pairs at 2.97 Å, all of the Cr1–Cr1 pairs at 4.13 Å, all of the Cr2–Cr2 pairs at 4.13 Å and all of the Cr1–Cr1 pairs at 6.00 Å)", "energy_meV_per_magnetic_atom": -21}, {"order": "spins opposed in all of the Cr2–Cr2 pairs at 4.13 Å (1.3 μB on only half of the Cr)", "energy_meV_per_magnetic_atom": -17.3}, {"order": "spins opposed in all of the Cr1–Cr1 pairs at 2.39 Å, half of the Cr1–Cr2 pairs at 2.97 Å, all of the Cr1–Cr1 pairs at 4.13 Å, all of the Cr2–Cr2 pairs at 4.13 Å and none of the Cr1–Cr1 pairs at 6.00 Å", "energy_meV_per_magnetic_atom": -10.1}, {"order": "parallel spins (0.6 to 0.8 μB on Cr)", "energy_meV_per_magnetic_atom": 0}]}, "ground_state": {"method": "r²SCAN", "program": "dft", "energy_above_hull_meV_per_atom": 0}, "notes_on_the_results": {"notes": ["By their coarse meshes of k-points, the list's energies can be several meV off.", "Spins are opposed in all of the Cr1–Cr1 pairs at 2.39 Å and in half of the Cr1–Cr2 pairs at 2.98 Å.", "This is the lowest state found from 49 collinear starts. The list's distances and energies, per Cr, are from rougher runs with fewer k-points, on the structure relaxed from parallel spins. With the two compared states relaxed and with the full k-points, this state lies 23 meV per Cr below parallel spins. The list leaves out further states, from −4.2 up.", "In its magnetic order, a distortion shifts atoms by up to 0.01 Å, which is averaged out in the structure that is given."]}}